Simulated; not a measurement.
{"formula": "Cs2NpBr4F2", "space_group": "C2/m", "property": "relaxed structure and formation energy", "method": {"name": "r²SCAN+rVV10", "program": "dft", "known_error": "On compounds of Pa to Cm in our tests, with or without rVV10, it missed over 50 measured formation enthalpies by 0.07 to 0.08 eV per atom and 147 volumes by 2.2% on average."}, "notes": ["A learned potential took the relaxation's first steps, and DFT finished it. No distortion of lower symmetry was looked for, except any that an order of spins or orbitals brings, so the crystal may be unstable against one.", "The values with spin–orbit coupling rest on a further run, with no atom moved and the spins started along c. All the others leave it out. With Pa to Cm we haven't tested the coupling's effect on the formation energy against measurement, and it can differ much between functionals and between programs.", "The hull is built from a list of measured and predicted phases of these elements, in the same method. Most of those were relaxed by a learned potential and then loosely by DFT, which in a few left the potential's cell as it was.", "In our tests the cohesive energies of Th to Cm missed by up to 1 eV per atom.", "The formation energy is relative to bcc Cs, α-Np, solid Br₂ and F₂ molecules.", "Our list of phases has no other structure of this formula, so none was compared.", "A partly filled 5f shell has several states in r²SCAN, and a calculation can end in one that is up to 0.1 eV per atom above the lowest, with another gap and another ranking of the magnetic orders.", "The moments on neptunium are the spins alone, without the orbital moment, which opposes the spin and is usually as large or larger. The real moments on neptunium, and their order, may be quite different, or they may vanish.", "Neptunium has no stable isotope, so this crystal is radioactive.", "With spin–orbit coupling a gap in r²SCAN+rVV10 is usually too narrow, so it needn't be nearer the real one than the gap without.", "r²SCAN+rVV10 can choose the wrong magnetic order, or give one to a crystal that really has none."], "caution": "Some of these results are doubtful; see the notes after them.", "values": {"formation_energy_eV_per_atom": -2.503, "energy_above_hull_meV_per_atom": 41, "cohesive_energy_eV_per_atom": 4.08, "band_gap_eV": 1.73, "gap_is_direct": false, "least_direct_gap_eV": 1.79, "density_g_per_cm3": 4.92, "volume_Å3_per_atom": 32.29, "magnetic_order": "ferromagnetic", "kind_of_order_is_decided_in_this_method": false, "net_moment_μB_per_formula_unit": 3.0, "formation_energy_with_spin_orbit_eV_per_atom": -2.501, "band_gap_with_spin_orbit_eV": 1.61, "dimensions_of_bonding": 3, "is_polar": false, "nearest_neighbours_Å": {"Np–F": 2.09, "Np–Br": 2.8, "Cs–F": 3.03}, "neighbours": {"Cs": "1 F at 3.03 Å and 8 Br at 3.68 to 3.79 Å", "Np": "2 F at 2.09 Å (180° apart) and 4 Br at 2.80 Å [NpF₂Br₄ octahedron]", "Br": "1 Np at 2.80 Å and 4 Cs at 3.68 to 3.79 Å", "F": "1 Np at 2.09 Å and 1 Cs at 3.03 Å"}, "lowest_mixture_of_other_formulas": [{"formula": "Cs2NpBr6", "space_group": "Fm-3m", "share_of_atoms": 0.538, "formation_energy_eV_per_atom": -1.94, "structure_is_from": "the Materials Project"}, {"formula": "CsNp3F13", "space_group": "Pmc2_1", "share_of_atoms": 0.291, "formation_energy_eV_per_atom": -3.946, "structure_is_by_analogy": true}, {"formula": "CsBr", "space_group": "Pm-3m", "share_of_atoms": 0.171, "formation_energy_eV_per_atom": -2.06, "structure_is_from": "the Materials Project"}], "energy_above_that_mixture_meV_per_atom": 41}, "structure": {"cell": {"a": 12.286, "b": 7.949, "c": 6.092, "beta": 102.36}, "sites": [["Cs", "4i", 0.3315, 0, 0.6717], ["Np", "2a", 0, 0, 0], ["Br", "8j", 0.1017, 0.2543, 0.7958], ["F", "4i", 0.1373, 0, 0.2698]], "relaxed_in": "r²SCAN+rVV10", "before_relaxation": {"source": "a calculated one from the Alexandria database", "space_group": "C2/m", "cell": {"a": 12.68, "b": 8.248, "c": 6.248, "beta": 101.44}, "sites": [["Cs", "4i", 0.3309, 0, 0.6747], ["Np", "2a", 0, 0, 0], ["Br", "8j", 0.0996, 0.2491, 0.8001], ["F", "4i", 0.1311, 0, 0.2592]]}}, "notes_on_the_results": {"notes": ["The magnetic order is undecided, since the lowest states are too close to rank with confidence.", "The magnetic order is in doubt, since the runs that ranked the orders may have filled the orbitals differently.", "The band gap is indirect, from the zone-boundary point k = (0, 0, 0.5) to the zone-boundary point k = (0.5, 0.5, 0). Both edges of the gap belong to the majority spin. The least direct gap within one spin lies at the zone-boundary point k = (0.5, 0.5, −0.5). r²SCAN puts the filled 5f levels of neptunium too high and the empty ones too low, so the real gap may be much wider than r²SCAN's, as it was by 1.5 to 2 eV in our tests of three dioxides. Here k is in the reciprocal axes of the conventional cell.", "A run with spin–orbit coupling can settle in several states, so it was started both afresh and from the saved density of a run without the coupling. The start from the density gives the values with the coupling, since it ended 165 meV per Np atom below the fresh start, which had a gap of 1.43 eV. These starts can't rule out a still lower state. Each run that read the density was on the DFT code, and its time includes a repeat of the run that saved it."]}, "run_times": {"relaxation_and_ground_state": ["The learned potential PET-OMat, first guess at the structure, which DFT may not use (9 atoms): 7 s on 4 vCPUs (AMD EPYC).", "r²SCAN+rVV10 single point, 8 runs (9 atoms): from 26 s (32 k-points, light settings) to 71 s (30 k-points, spin-polarised) on 4 vCPUs (Intel Xeon), summing to 5.7 min.", "r²SCAN+rVV10 single point, 13 runs (spin-polarised): from 19 s (18 atoms, 16 k-points, light settings) to 7.6 min (36 atoms, 36 k-points) on 16 vCPUs, summing to 30 min.", "r²SCAN+rVV10 relaxation, 2 runs (spin-polarised): 90 s (9 atoms, 30 k-points, 6 steps) and 1.8 min (36 atoms, 12 k-points, 2 steps) on 16 vCPUs (Intel Xeon).", "r²SCAN+rVV10 relaxation (36 atoms, 12 k-points, spin-polarised, 2 steps): 4.3 min on 32 vCPUs (Intel Xeon).", "r²SCAN+rVV10 single point with band energies, 2 runs (9 atoms, 126 k-points, spin-polarised): 50 s (bands at 44 k-points) and 53 s (bands at 80 k-points) on 16 vCPUs (Intel Xeon).", "r²SCAN+rVV10 single point with band energies (9 atoms, 24 k-points, bands at 13 k-points, spin-polarised): 63 s on 4 vCPUs (Intel Xeon).", "r²SCAN+rVV10+SOC single point with band energies, 2 runs (9 atoms, 24 k-points): 85 s (bands at 13 k-points) and 4.2 min (with a search for the band edges over many further k-points) on 16 vCPUs (Intel Xeon).", "r²SCAN+rVV10+SOC single point with band energies, 2 runs (9 atoms, 24 k-points): 6.2 min (bands at 13 k-points) and 19 min (with a search for the band edges over many further k-points) on 4 vCPUs (Intel Xeon).", "Together these used 15 vCPU-hours."]}}